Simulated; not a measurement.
{"formula": "Ho2CuB8O16", "space_group": "Pbam", "property": "magnetic ground state among collinear orders", "method": {"name": "r²SCAN", "program": "our DFT code", "known_error": "On insulators without a U in our tests, it told rightly whether a magnet has a net moment or is an antiferromagnet in 124 of 135, missed measured ordered moments by 0.4 μB on average, and gave an order to 9 of 22 that really have none. Its competing phases and elements may have used any of our builds. Put on one zero, their energies agreed within 0.13 meV per atom in nine of ten, but about one magnetic run in fifty ended in another state."}, "notes": ["The moments are spins alone, and a site's is that within a sphere whose radius is about 0.4 of its atom's shortest bond.", "A label such as O3 counts that element's sites, in the structure's order.", "Ho is calculated as trivalent, with its 4f electrons held in the core, so their moment and levels are left out. Its PAW file is pslibrary's, regenerated with an added f projector that was set by agreement with VASP."], "caution": "Some of these results are doubtful; see the notes after them.", "structure": {"cell": {"a": 6.119, "b": 8.433, "c": 10.179}, "sites": [["Ho", "4e", 0, 0, 0.318], ["Cu", "2a", 0, 0, 0], ["B", "4f", 0, 0.5, 0.3062], ["B", "4h", 0.1161, 0.3166, 0.5], ["B", "8i", 0.1192, 0.6934, 0.1228], ["O", "4g", 0.1489, 0.6261, 0], ["O", "4h", 0.0659, 0.1617, 0.5], ["O", "8i", 0.0645, 0.8458, 0.1398], ["O", "8i", 0.1496, 0.4004, 0.3839], ["O", "8i", 0.154, 0.5946, 0.2299]], "relaxed_in": "r²SCAN", "starting_structure": "a measured one from the Crystallography Open Database"}, "values": {"magnetic_order_without_4f_moments": "ferromagnetic", "kind_of_order_is_decided_in_this_method": false, "net_moment_without_4f_moments_μB_per_formula_unit": 1.0, "magnetisation_without_4f_moments_T": 0.044, "site_moments_without_4f_moments_μB": {"Cu": 0.71, "O3": 0.05}}, "ground_state": {"method": "r²SCAN", "program": "our DFT code", "energy_above_hull_meV_per_atom": 23}, "notes_on_the_results": {"notes": ["The magnetic order is undecided, since the lowest states are too close to rank with confidence. One of them has opposed spins and no net moment, and the values are for another.", "This is the lowest state found from nine collinear starts. The gap depends on the order: in r²SCAN and on the same k-points, another state, with opposed spins and no net moment, has a gap that is 0.09 eV wider.", "Without a U, the gap in r²SCAN of a compound with moments on an open d shell can be several times too narrow."]}}